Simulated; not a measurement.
{"formula": "Cs2ReBrCl5", "space_group": "I4mm", "property": "relaxed structure and formation energy", "method": {"name": "r²SCAN+rVV10", "program": "dft"}, "notes": ["A learned potential took the relaxation's first steps, and DFT finished it. No distortion of lower symmetry was looked for, except any that an order of spins or orbitals brings, so the crystal may be unstable against one.", "The values with spin–orbit coupling rest on a further run, with no atom moved and the spins started along c. All the others leave it out.", "The hull is built from a list of measured and predicted phases of these elements, in the same method. Most of those were relaxed by a learned potential and then loosely by DFT, which in a few left the potential's cell as it was.", "In our tests the cohesive energies of 22 transition metals missed by 0.4 eV per atom on average, and a compound carries its elements' errors in proportion.", "A label such as Cl1 counts that element's sites, in the structure's order.", "The formation energy is relative to bcc Cs, hcp Re, solid Br₂ and Cl₂ molecules.", "Our list of phases has no other structure of this formula, so none was compared.", "Its gap is called direct or indirect in the zone of the magnetic cell, which is twice as large as the crystal's primitive cell and folds its bands.", "Without a U, the gap in r²SCAN+rVV10 of a compound with moments on an open d shell can be several times too narrow.", "With spin–orbit coupling a gap in r²SCAN+rVV10 is usually too narrow, so it needn't be nearer the real one than the gap without.", "The magnetic orders were compared without spin–orbit coupling, which is strong on Re, and can change which is lowest.", "r²SCAN+rVV10 can choose the wrong magnetic order, or give one to a crystal that really has none."], "structure": {"cell": {"a": 7.301, "c": 10.128}, "sites": [["Cs", "4b", 0, 0.5, 0], ["Re", "2a", 0, 0, 0.2501], ["Br", "2a", 0, 0, 0.0013], ["Cl", "2a", 0, 0, 0.4841], ["Cl", "8c", 0.2295, 0.2295, 0.2498]], "relaxed_in": "r²SCAN+rVV10", "before_relaxation": {"source": "a calculated one from the Alexandria database", "space_group": "I4mm", "cell": {"a": 7.61, "c": 10.561}, "sites": [["Cs", "4b", 0, 0.5, 0], ["Re", "2a", 0, 0, 0.2501], ["Br", "2a", 0, 0, 0.0092], ["Cl", "2a", 0, 0, 0.4757], ["Cl", "8c", 0.2214, 0.2214, 0.2499]]}}, "values": {"formation_energy_eV_per_atom": -1.642, "energy_above_hull_meV_per_atom": 2, "cohesive_energy_eV_per_atom": 3.6, "band_gap_eV": 1.92, "gap_is_direct": false, "least_direct_gap_eV": 2.0, "density_g_per_cm3": 4.36, "volume_Å3_per_atom": 30.0, "magnetic_order": "antiferromagnetic", "kind_of_order_is_decided_in_this_method": true, "net_moment_μB_per_formula_unit": 0.0, "formation_energy_with_spin_orbit_eV_per_atom": -1.634, "band_gap_with_spin_orbit_eV": 1.76, "dimensions_of_bonding": 3, "is_polar": true, "nearest_neighbours_Å": {"Re–Cl": 2.37, "Re–Br": 2.52, "Cs–Cl": 3.62}, "neighbours": {"Cs": "10 Cl (8 at 3.62 and 2 at 3.65 Å) and 2 Br at 3.65 Å [CsCl₁₀Br₂ cuboctahedron]", "Re": "5 Cl at 2.37 Å and 1 Br at 2.52 Å [ReCl₅Br octahedron]", "Br": "1 Re at 2.52 Å and 4 Cs at 3.65 Å", "Cl1": "1 Re at 2.37 Å and 4 Cs at 3.65 Å", "Cl2": "1 Re at 2.37 Å and 4 Cs at 3.62 Å"}, "lowest_mixture_of_other_formulas": [{"formula": "Cs2ReCl6", "space_group": "Fm-3m", "share_of_atoms": 0.833, "formation_energy_eV_per_atom": -1.718, "structure_is_from": "the Materials Project"}, {"formula": "Cs2ReBr6", "space_group": "Fm-3m", "share_of_atoms": 0.167, "formation_energy_eV_per_atom": -1.277, "structure_is_by_analogy": true}], "energy_above_that_mixture_meV_per_atom": 2}, "notes_on_the_results": {"on_the_method": {"known_error": "On compounds with a large volume per atom in our tests, it missed measured formation enthalpies by 0.06 eV per atom and volumes by 1.7% on average. Its competing phases and elements may have used any of our builds. Put on one zero, their energies agreed within 0.13 meV per atom in nine of ten, but about one magnetic run in fifty ended in another state."}}, "run_times": {"relaxation_and_ground_state": ["The learned potential PET-MAD, first guess at the structure, which DFT may not use (9 atoms): 13 s on 4 vCPUs (AMD EPYC).", "r²SCAN+rVV10 single point, 10 runs: from 9 s (9 atoms, 3×3×3 k-mesh, light settings) to 27 s (9 atoms, 144 k-points, spin-polarised) on 4 vCPUs (Intel Xeon), summing to 3.1 min.", "r²SCAN+rVV10 single point (18 atoms, 72 k-points, spin-polarised): 13 s on 16 vCPUs (Intel Xeon).", "r²SCAN+rVV10 relaxation (9 atoms, 45 k-points, spin-polarised, 5 steps): 9 s on 16 vCPUs (AMD EPYC).", "r²SCAN+rVV10 single point with band energies, 3 runs (18 atoms, spin-polarised): from 9 s (18 k-points, bands at 11 k-points) to 26 s (72 k-points, bands at 13 k-points) on 16 vCPUs, summing to 54 s.", "r²SCAN+rVV10+SOC single point with band energies, 2 runs (18 atoms, 18 k-points): 21 s (bands at 11 k-points) and 42 s (with a search for the band edges over many further k-points) on 16 vCPUs.", "Together these used 50 vCPU-minutes."]}}